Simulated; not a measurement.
{"formula": "Ag2Ga2Te3Se", "space_group": "C2", "property": "point defect", "of": {"defect": "Fe on Ga's site"}, "method": {"name": "DD-RSH-CAM supercell at one k-point, with the atoms held where r²SCAN+rVV10 left them after a search in PBEsol, and corrected for its size", "program": "VASP 6.6.1, with our DFT code for the band gap and the permittivities, and pydefect 0.10.1 for the correction", "known_error": "Only four levels of V to Ni in semiconductors were checked, which were 0.5 eV from measured ones on average and up to 1.2."}, "notes": ["Charges from +3 to −3 were calculated, in a supercell of 48 atoms whose images lie 11.6 Å apart. There, at one mean-value k-point, away from Γ, VASP relaxed 35 defect structures with PBEsol, and then, with r²SCAN+rVV10, the best at each charge that the defect held. A relaxation stops, often at its first step in the second functional, once it is predicted to gain under 4 meV more in the first or 8 meV in the second, and that gain is counted. One that runs out of steps may have up to 50 meV left. The size correction (after Kumagai and Oba) uses a static permittivity of 11.6 to 12.0 by axis.", "Where Fe has a partly filled d or f shell, its levels are less sure, since its structures and spins come from semilocal functionals, and a hybrid too can misplace such a shell.", "Only the nearest neighbours are listed, so longer bonds may be left out.", "The remaining notes are on the crystal's structure and ground state.", "r²SCAN+rVV10 puts Cu's and Ag's filled d levels too high, so such a compound's gap is typically 0.6 to 1.1 eV too narrow, and can close.", "With spin–orbit coupling a gap in r²SCAN+rVV10 is usually too narrow, so it needn't be nearer the real one than the gap without."], "caution": "Some of these results are doubtful; see the notes after them.", "structure": {"cell": {"a": 13.197, "b": 6.291, "c": 6.198, "beta": 117.02}, "sites": [["Ag", "4c", 0.1179, 0, 0.857], ["Ga", "4c", 0.1218, 0.4778, 0.3822], ["Te", "2a", 0, 0.7118, 0], ["Te", "4c", 0.2499, 0.7345, 0.7341], ["Se", "2b", 0, 0.2663, 0.5]], "relaxed_in": "r²SCAN+rVV10", "starting_structure": "a calculated one from the Open Quantum Materials Database"}, "values": {"host_band_gap_eV": 1.57, "stable_charges": [0, -1], "transition_levels": [{"charges": "0/-1", "above_valence_band_eV": 0.18, "below_conduction_band_eV": 1.39}]}, "ground_state": {"method": "r²SCAN+rVV10", "program": "our DFT code", "energy_above_hull_meV_per_atom": 9, "magnetic_order": "none"}, "notes_on_the_results": {"notes": ["VASP then ran DD-RSH-CAM on four of the defect's structures and on the perfect cell, with the atoms held. Those are the states that were stable in r²SCAN or might become so, with any other spin that lay lowest in PBEsol but that neither of the two could hold, and the hybrid hasn't tested any other charge. The valence-band top is the perfect cell's highest level, moved by r²SCAN's step from its k-point to the true top, and the gap of 1.6 eV is DD-RSH-CAM's by our DFT code. These values leave out spin–orbit coupling, which narrows the ground state's gap by 0.14 eV. DD-RSH-CAM's share of exact exchange falls from 100% at short range to 11% at long range, which is the inverse of the crystal's electronic permittivity, and is half way between at 0.4 Å.", "As the Fermi level rises through the gap, the defect's charge goes from 0 to −1. (0/−1) lies 0.18 eV above the valence-band top and 1.39 eV below the conduction-band bottom. No positive state was found to be stable in the gap.", "Counting from the valence-band top, the study from r²SCAN+rVV10's energies, in HSE06's gap of 1.3 eV, has (0/−1) at 0.71 eV. That puts (0/−1) 0.55 eV below HSE06's conduction-band bottom.", "At a charge of −1, with four unpaired electrons and 98% of the atoms' spin on one Fe, it has 1 Se at 2.40 Å and 3 Te at 2.60 Å, where Ga had 1 Se at 2.44 Å and 3 Te at 2.62 Å. At a charge of 0, with five unpaired electrons and 88% of the atoms' spin on one Fe, it has 1 Se at 2.39 Å and 3 Te at 2.60 Å, where Ga had 1 Se at 2.44 Å and 3 Te at 2.62 Å.", "In DD-RSH-CAM some of the charge is in a band at a charge of −2 and −3, so those are left out.", "At a charge of −1, DD-RSH-CAM leaves a force of 0.9 eV/Å, net of any in the perfect cell, on an atom, so that state might gain up to some tenths of an eV by relaxing."]}, "run_times": {"this_property": ["Our DFT code, r²SCAN DFPT permittivity and Born charges with their ground state (8 atoms, 180 k-points, further k-points of its own for the field's response): 3.7 min on 16 vCPUs (AMD EPYC).", "Our DFT code, RPA@r²SCAN dielectric matrix at one q-point with its ground state (8 atoms, 4 k-points, 956 empty bands, 150 eV screening cutoff): 22 s on 16 vCPUs (AMD EPYC).", "Our DFT code, DD-RSH-CAM single point (8 atoms, 75 k-points): 2.4 min on 16 vCPUs (AMD EPYC).", "Our DFT code, DD-RSH-CAM's screened stand-in single point with band energies (8 atoms, 75 k-points, bands at 1 k-point): 2.8 min on 16 vCPUs (AMD EPYC).", "Our DFT code, r²SCAN single point, 2 runs (8 atoms): 12 s (48 k-points) and 27 s (180 k-points) on 4 vCPUs (AMD EPYC).", "Our DFT code, r²SCAN single point with band energies (8 atoms, 120 k-points, bands at 157 k-points): 16 s on 16 vCPUs (AMD EPYC).", "Our DFT code, r²SCAN single point with band energies, 2 runs (8 atoms): 22 s (120 k-points, bands at 5 k-points) and 23 s (75 k-points, bands at 4 k-points) on 4 vCPUs (AMD EPYC).", "Our DFT code, HSE06 single point with band energies (8 atoms, 75 k-points, bands at 1 k-point): 2.2 min on 16 vCPUs (AMD EPYC).", "Our DFT code, HSE06 single point (8 atoms, 75 k-points): 2.1 min on 16 vCPUs (AMD EPYC).", "Our DFT code, r²SCAN DFPT Γ-point phonons, permittivity and Born charges with their ground state (8 atoms, 180 k-points, further k-points of its own for the field's response): 4.6 min on 16 vCPUs (AMD EPYC).", "pydefect, finite-size charge corrections, 42 runs: 2 to 3 s each on 4 vCPUs, summing to 1.8 min.", "Its runs, timed or not, include those on the perfect crystal, and the semilocal search for the defect's structures."]}}